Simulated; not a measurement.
{"formula": "Ti2FeIr2CuAl2", "space_group": "P-4m2", "property": "plasma frequency and Fermi velocity", "method": {"name": "r²SCAN", "program": "The DFT code and BoltzTraP2 26.3.1", "known_error": "In our tests on 28 metals, its plasma frequencies missed the measured ones by 13% in the median and were mostly too high, most of all in the magnets Fe and FeSn, at 1.7 and 2.6 times the measured."}, "notes": ["BoltzTraP2 interpolated the bands from 245 irreducible k-points. The sums over the Fermi surface are at 300 K, without spin–orbit coupling. The plasma frequency is Drude's, unscreened. All electrons are taken to have one mean free path λ, which isn't calculated. Correlations that make electrons heavier are left out.", "These are the figures of the magnetic order that is given, and can change much with that order.", "The remaining notes are on the crystal's structure and ground state.", "r²SCAN puts the magnetic metals Cr, Fe and Co too low in energy beside many of their compounds, so one that has been made can seem unstable, most of all where that element is among its competing phases.", "r²SCAN can give a metal moments that are too large, or that the real one lacks, and can choose the wrong order."], "values": {"plasma_frequency_eV": 3.45, "rms_fermi_velocity_1e5_m_per_s": 3.65, "resistivity_times_mean_free_path_1e-16_ohm_m2": 15.9, "lowest_plasma_frequency_eV": 3.33, "highest_plasma_frequency_eV": 3.5, "resistivity_times_mean_free_path_along_best_axis_1e-16_ohm_m2": 15.4, "resistivity_times_mean_free_path_along_worst_axis_1e-16_ohm_m2": 17.0}, "structure": {"cell": {"a": 4.251, "c": 6.061}, "sites": [["Ti", "2g", 0, 0.5, 0.2428], ["Fe", "1a", 0, 0, 0], ["Ir", "1b", 0.5, 0.5, 0], ["Ir", "1d", 0, 0, 0.5], ["Cu", "1c", 0.5, 0.5, 0.5], ["Al", "2g", 0, 0.5, 0.7508]], "relaxed_in": "r²SCAN", "starting_structure": "a calculated one from the Open Quantum Materials Database"}, "ground_state": {"method": "r²SCAN", "program": "dft", "energy_above_hull_meV_per_atom": 2, "magnetic_order": "antiferromagnetic"}, "notes_on_the_results": {"notes": ["The plasma frequency is 3.50 eV in the ab plane and 3.33 along c, with a root mean square of 3.45. On their own k-mesh, these sums have 0.47 states per eV and atom at the Fermi level.", "The resistivity times λ is 15.4 × 10⁻¹⁶ Ω m² in the ab plane and 17.0 along c, with a harmonic mean of 15.9."]}, "run_times": {"this_property": ["r²SCAN single point with band energies, 5 runs (16 atoms, 392 k-points, spin-polarised): from 37 s (bands at 45 k-points) to 1.7 min (bands at 320 k-points) on 16 vCPUs (AMD EPYC), summing to 5.9 min.", "BoltzTraP2, band interpolation and Boltzmann transport, 3 runs (16 atoms, 12 bands): from 5 s (45 irreducible k-points) to 6 s (245 irreducible k-points) on 4 vCPUs (AMD EPYC), summing to 17 s.", "Together these used 96 vCPU-minutes."]}}